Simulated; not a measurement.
{"formula": "Ag2CuSbS4", "space_group": "I-42m", "property": "thermal expansion", "method": {"name": "the quasi-harmonic approximation to first order (Grüneisen's relation), by finite displacements in r²SCAN", "program": "The DFT code for the forces and stresses, with our own scripts for the phonons and their sums", "known_error": "In our test of r²SCAN on 24 metals, mostly elements, the mean coefficient near 300 K was typically 10% from the measured one, and nine in ten were within 27%, while along an axis r²SCAN and PBEsol differed by up to 7 × 10⁻⁶/K in seven metals, and by 17 in a layered one."}, "notes": ["The phonons are frozen waves at 6 special wavevectors, in supercells of up to 32 atoms, with the crystal pulled and pushed by up to 0.8%.", "The modes and the stiffness are kept as at 0 K, so above 300 K a real crystal's coefficient usually rises further than these do.", "The full quasi-harmonic approximation, which lets the crystal soften as it swells, is no surer than the first order. Here the full approximation takes each frequency as a straight line in the strain. In our test on seven cubic crystals, a fifth to a third of its rise over the first-order value came from that simplification.", "The listed modes are at the volume of 0 K, and their Grüneisen parameters are for pressure from all sides. A single mode's is less sure than a group's, above all at a low frequency.", "In a metal the axes are much less sure than their mean.", "Left out are defects, melting and other changes of phase, and any anharmonicity beyond the modes' shift with strain.", "A mean coefficient is over the directions, and at one temperature unless a range is named. The bulk moduli are Reuss's bound. Those at 0 and 300 K are the static lattice's at those temperatures' volumes, so they have only the softening that comes from swelling. The modes are grouped by frequency, and their Grüneisen parameters are weighted by heat capacity. Those, the thermal pressures and any compliances are at the volume of 0 K with zero-point motion, and the mean coefficient is the thermal pressure over three times the modulus there.", "Wavevectors q are in the reciprocal axes of the conventional cell.", "The values leave out spin–orbit coupling.", "The remaining notes are on the crystal's structure and ground state.", "r²SCAN puts Cu's and Ag's filled d levels too high, so such a compound's gap is typically 0.6 to 1.1 eV too narrow, and can close."], "structure": {"cell": {"a": 5.452, "c": 12.05}, "sites": [["Ag", "4d", 0, 0.5, 0.25], ["Cu", "2a", 0, 0, 0], ["Sb", "2b", 0, 0, 0.5], ["S", "8i", 0.2422, 0.2422, 0.1125]], "relaxed_in": "r²SCAN", "starting_structure": "a calculated one from the Alexandria database"}, "values": {"mean_linear_expansion_at_300_K_1e-6_per_K": 8.1, "expansion_by_axis_at_300_K_1e-6_per_K": {"a": 8.6, "b": 8.6, "c": 7.0}, "thermal_pressure_by_axis_at_300_K_MPa_per_K": {"a": 1.4, "b": 1.4, "c": 1.5}, "compliances_at_0_K_per_TPa": {"S11 + S12": 18.8, "S13": -12.0, "S33": 27.1}, "mean_linear_expansion_by_temperature_1e-6_per_K": {"100 K": 2.9, "200 K": 6.9, "300 K": 8.1, "400 K": 8.6, "500 K": 8.8, "700 K": 9.1, "1000 K": 9.2, "1300 K": 9.3}, "mean_linear_expansion_from_300_to_1000_K_1e-6_per_K": 8.9, "fully_quasi_harmonic_expansion_at_300_K_1e-6_per_K": 8.6, "electrons_part_of_expansion_1e-6_per_K": 0.1, "mean_gruneisen_parameter_at_300_K": 0.84, "mean_frequency_by_half_of_the_modes_cm-1": {"lower": 71, "upper": 257}, "gruneisen_parameter_by_half_of_the_modes": {"lower": 0.0, "upper": 1.8}, "part_of_mean_expansion_by_half_of_the_modes_1e-6_per_K": {"lower": -0.1, "upper": 8.2}, "thermal_pressure_at_300_K_MPa_per_K": 1.5, "zero_point_swelling_percent_of_volume": 0.55, "volume_at_300_K_Å3_per_atom": 22.59, "density_at_300_K_g_per_cm3": 4.86, "static_bulk_modulus_GPa": 61, "bulk_modulus_at_0_K_GPa": 60, "bulk_modulus_at_300_K_GPa": 59, "heat_capacity_at_constant_pressure_at_300_K_J_per_K_mol_atoms": 23.5, "specific_heat_at_300_K_J_per_g_K": 0.355, "calculated_wavevectors": [{"at": "q = (0, 0, 1/2)", "percent_of_zone": 12.5, "modes_as_cm-1_and_gruneisen_parameter": [[24, -2.5], [24, -2.5], [44, -1.1], [44, -1.1], [48, -1.1], [53, -0.2], [53, -0.2], [55, 1.9], [87, -0.1], [124, 2.2], [126, 1.8], [126, 1.8], [187, 1.62], [187, 1.62], [220, 3.03], [229, 1.73], [246, 2.37], [246, 2.37], [260, 1.59], [272, 1.78], [286, 1.51], [304, 1.28], [304, 1.28], [334, 1.19]]}, {"at": "q = (1/4, 0, 1/4)", "percent_of_zone": 12.5, "modes_as_cm-1_and_gruneisen_parameter": [[24, -2.9], [30, -0.1], [40, -1.5], [45, -0.2], [49, 0.3], [55, -0.1], [64, 0.1], [70, 1.1], [86, 0.0], [120, 2.4], [123, 1.6], [126, 1.8], [191, 1.91], [200, 1.61], [212, 2.31], [223, 2.33], [249, 2.29], [252, 2.04], [256, 1.81], [268, 1.83], [286, 1.44], [306, 1.31], [319, 1.33], [326, 1.27]]}, {"at": "q = (1/4, 0, 3/4)", "percent_of_zone": 12.5, "modes_as_cm-1_and_gruneisen_parameter": [[28, -2.7], [34, -1.6], [34, -3.1], [46, -0.2], [49, -1.0], [57, 0.6], [67, 0.0], [84, -0.1], [92, 1.5], [111, 2.2], [123, 1.6], [124, 1.8], [191, 1.89], [204, 1.69], [218, 2.8], [228, 2.05], [243, 1.76], [250, 2.21], [254, 2.07], [268, 1.86], [282, 1.51], [307, 1.31], [318, 1.31], [333, 1.2]]}, {"at": "q = (1/2, 0, 0)", "percent_of_zone": 25.0, "modes_as_cm-1_and_gruneisen_parameter": [[26, -5.3], [32, -2.7], [43, -0.1], [48, 0.4], [49, -0.8], [57, 0.6], [76, 0.2], [85, 0.1], [104, 1.5], [114, 2.0], [115, 1.4], [118, 2.2], [198, 2.3], [206, 2.35], [221, 1.56], [227, 2.2], [233, 1.66], [257, 2.06], [257, 2.22], [262, 1.95], [282, 1.41], [308, 1.31], [324, 1.31], [328, 1.31]]}, {"at": "q = (1/2, 1/4, 1/4)", "percent_of_zone": 25.0, "modes_as_cm-1_and_gruneisen_parameter": [[31, -2.9], [32, -2.3], [39, -0.9], [46, -0.6], [54, 0.1], [58, 0.3], [69, -0.2], [71, -0.3], [104, 1.8], [106, 1.9], [121, 1.9], [125, 1.7], [190, 1.9], [198, 1.78], [218, 2.66], [227, 2.06], [236, 2.07], [259, 1.93], [261, 1.97], [263, 1.93], [286, 1.38], [308, 1.32], [319, 1.3], [323, 1.31]]}, {"at": "q = (1/2, 1/2, 1/2)", "percent_of_zone": 12.5, "modes_as_cm-1_and_gruneisen_parameter": [[29, -2.6], [33, -1.6], [43, -1.6], [50, -0.1], [54, -1.1], [54, -1.1], [57, -0.3], [57, -0.3], [104, 2.6], [107, 1.3], [125, 1.7], [125, 1.7], [180, 1.96], [190, 1.55], [224, 2.84], [227, 2.2], [227, 2.2], [264, 1.86], [264, 1.88], [264, 1.88], [293, 1.34], [310, 1.27], [310, 1.27], [315, 1.36]]}]}, "ground_state": {"method": "r²SCAN", "program": "dft", "energy_above_hull_meV_per_atom": 33, "magnetic_order": "none"}, "notes_on_the_results": {"notes": ["As a check, a set that samples the zone more coarsely (3 special wavevectors, in supercells of up to 32 atoms) gives a mean coefficient of 7.8 × 10⁻⁶/K and a mean Grüneisen parameter of 0.81, both at 300 K. Along an axis the two sets' coefficients differ by up to 0.9 × 10⁻⁶/K. Both sets were chosen by the learned potentials PET-OMAD and PET-MAD, which give 5.8 and 6.4 × 10⁻⁶/K for the mean coefficient at 300 K, on structures that the potentials relaxed and DFT didn't.", "In the coarser set of wavevectors, the Grüneisen parameters of the groups of modes differ by up to 0.06, and their mean frequencies by up to 1%.", "Modes with a negative Grüneisen parameter, which stiffen as the crystal swells, take 3.4 × 10⁻⁶/K from the mean coefficient, which is 29% of what the rest adds. In the coarser set that share is 33%. They lie at 34 cm⁻¹ on average, with 74% of their kinetic energy on Ag.", "In DFT the crystal has no imaginary mode at the wavevectors that were calculated for these numbers, near the volume that zero-point motion gives it. The electrons are smeared by 0.25 eV, which can hide an instability that comes from states near the Fermi level. The crystal is stable throughout the zone in the learned potentials PET-OMAD, PET-MAD and PET-OMat, on structures that the potentials relaxed and DFT didn't.", "A separate calculation of its harmonic spectrum, by frozen waves, found no imaginary mode at its own wavevectors."]}, "run_times": {"this_property": ["The learned potential PET-OMAD, relaxation, and quasi-harmonic phonons in supercells (8-atom unit cell): 81 s on 4 vCPUs (Intel Xeon).", "The learned potential PET-MAD, relaxation, and quasi-harmonic phonons in supercells (8-atom unit cell): 2.4 min on 4 vCPUs (Intel Xeon).", "The learned potential PET-OMat, relaxation, and quasi-harmonic phonons in supercells (8-atom unit cell): 97 s on 4 vCPUs (Intel Xeon).", "r²SCAN single point (8 atoms, 512 k-points): 25 s on 4 vCPUs (AMD EPYC).", "r²SCAN single point, 13 runs (8 atoms, 512 k-points): 31 to 50 s each on 4 vCPUs (Intel Xeon), summing to 9.4 min.", "r²SCAN single point, 256 runs (32 atoms): from 21 s (40 k-points, 534 eV cutoff) to 2.1 min (45 k-points) on 16 vCPUs, summing to 4.3 h.", "Together these used 70 vCPU-hours."]}}